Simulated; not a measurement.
{"material": "amorphous Ga₀.₆Sc₀.₄O₁.₅ on GaN", "family": "amorphous insulators on GaN and silicon carbide", "design": {"channel": "GaN", "host": "Ga", "guest": "Sc", "share": 0.4, "nitrogen": 0}, "what": "one cell of amorphous Ga₀.₆Sc₀.₄O₁.₅", "formula": "Ga29Sc19O72", "method": "Quenched from the melt with the learned potential PET-MAD, which also gave the vibrations, and relaxed with its cell in r²SCAN (our DFT code). The gap with vibrations is from one snapshot, so its difference from the gap at rest is noisy. A gap is at Γ. It passes over one filled level for every 20 anions, and up to as many empty ones that are spread over fewer than ten atoms. The optical permittivity is from r²SCAN in VASP.", "check_against_measurements": {"summary": "Barriers for holes were compared with 18 photoemission values from three groups, mostly of simple oxides on GaN. A change of insulator within one group's values was 0.63 eV off, against 1.03 eV for predicting no change, but among the metal oxides alone it was hardly better than predicting no change. Barriers for electrons failed the same check (1.6 eV off, no better than no change), and oxynitrides, the interface's own dipole and the other properties are unchecked.", "properties": {"barrier for holes": {"bar": "missed, with an error in a change of 0.63 eV, where 0.5 was allowed and predicting no change gives 1.03", "least_change_taken_as_resolved": "0.65 eV"}}, "failed": {"barrier for electrons": "an error in a change of 1.63 eV, against a bar of 0.50 and 1.60 for predicting no change"}}, "known_limit": "Against 12 measured cases on GaN and SiC, ten of this method's conduction edges were within about 0.8 eV, as often high as low. MgO's was about 3 eV too low, and that of an oxide of Al and Ti 1.5 eV too high. So a change in the barrier for electrons between insulators was no better than predicting none.", "caveats": ["By our own rule, a cell is partly crystallised if its cations' strongest Bragg peak is over half a perfect crystal's. Glassy ones have 0.15 to 0.4 of it, and some lie between.", "The hybrid's gaps of these glasses can miss those of real films by about 2 eV either way. Silica's is 9.9 eV against a measured 8.9 (Afanas'ev and Stesmans, 2000), and MgO's barriers on GaN are 2.3 eV for holes and 0.1 for electrons, against a measured 1.2 and 2.8 (Supardan and colleagues, 2019)."], "quench_ps": 14.4, "partly_crystallised": false, "density_g_cm3": 4.383, "optical_permittivity_zz": 3.587, "gap_ev": {"r2scan": 3.705, "hse06": 4.795, "dielectric_dependent_pbe0": 5.815, "dielectric_dependent_pbe0_with_vibrations": 5.459}, "cations": {"Ga": {"anions_around": 4.483, "median_bond_angstrom": 1.876}, "Sc": {"anions_around": 5.947, "median_bond_angstrom": 2.135}}, "largest_force_left_ev_angstrom": 0.051, "structure_from_learned_potential": {"lattice_angstrom": [[11.526, 0.0, 0.0], [0.0, 11.526, 0.0], [0.0, 0.0, 11.526]], "sites_fractional": [["O", 0.4926, 0.7733, 0.5051], ["O", 0.5347, 0.2233, 0.6985], ["O", 0.7802, 0.3642, 0.3121], ["O", 0.0843, 0.0527, 0.4717], ["O", 0.3123, 0.2064, 0.9438], ["Ga", 0.8126, 0.8816, 0.3125], ["Ga", 0.7859, 0.4294, 0.4621], ["O", 0.5227, 0.542, 0.0335], ["O", 0.3023, 0.6514, 0.6375], ["Sc", 0.066, 0.436, 0.349], ["O", 0.959, 0.9589, 0.2894], ["O", 0.6605, 0.15, 0.3145], ["Ga", 0.2002, 0.5147, 0.0961], ["O", 0.9508, 0.5348, 0.2441], ["Ga", 0.2986, 0.5107, 0.5591], ["O", 0.1498, 0.1725, 0.1032], ["Ga", 0.396, 0.4912, 0.947], ["O", 0.5067, 0.2394, 0.4541], ["O", 0.2183, 0.4872, 0.9368], ["Ga", 0.0841, 0.1243, 0.9573], ["Ga", 0.0528, 0.2709, 0.1737], ["Sc", 0.0519, 0.4457, 0.6223], ["Ga", 0.5336, 0.0121, 0.9696], ["Ga", 0.6397, 0.0162, 0.2326], ["Ga", 0.4525, 0.7108, 0.6526], ["O", 0.8265, 0.2475, 0.89], ["O", 0.4494, 0.0478, 0.826], ["O", 0.4146, 0.3999, 0.5863], ["Ga", 0.7008, 0.639, 0.2538], ["O", 0.8222, 0.2729, 0.5333], ["Sc", 0.8339, 0.0543, 0.8769], ["O", 0.5661, 0.186, 0.954], ["O", 0.9821, 0.0911, 0.7821], ["Sc", 0.9388, 0.6535, 0.1032], ["O", 0.7717, 0.9592, 0.1643], ["Ga", 0.741, 0.81, 0.8264], ["Sc", 0.8894, 0.2348, 0.7055], ["O", 0.6438, 0.4165, 0.5408], ["O", 0.0845, 0.7341, 0.3538], ["O", 0.207, 0.4522, 0.7045], ["Ga", 0.4006, 0.1457, 0.3696], ["Ga", 0.9441, 0.3593, 0.9295], ["Sc", 0.4516, 0.5142, 0.1894], ["Sc", 0.9545, 0.1644, 0.4531], ["O", 0.4218, 0.3834, 0.8322], ["Sc", 0.9145, 0.6491, 0.3865], ["O", 0.2909, 0.2132, 0.7157], ["O", 0.5456, 0.6588, 0.2542], ["O", 0.1999, 0.9751, 0.6942], ["O", 0.9843, 0.8867, 0.6131], ["Ga", 0.5374, 0.9173, 0.4544], ["O", 0.443, 0.9926, 0.3495], ["Sc", 0.0391, 0.89, 0.4379], ["Ga", 0.6492, 0.2921, 0.2486], ["Sc", 0.305, 0.9423, 0.8245], ["O", 0.3537, 0.1466, 0.2172], ["O", 0.3397, 0.7964, 0.3053], ["O", 0.94, 0.4914, 0.4817], ["O", 0.5257, 0.0031, 0.128], ["O", 0.0424, 0.607, 0.714], ["Ga", 0.9284, 0.9626, 0.1293], ["Ga", 0.5108, 0.4137, 0.4485], ["O", 0.5715, 0.0298, 0.5562], ["Sc", 0.3678, 0.9396, 0.19], ["O", 0.7503, 0.5833, 0.3948], ["O", 0.9417, 0.0777, 0.0234], ["O", 0.4383, 0.8316, 0.7565], ["O", 0.6537, 0.8959, 0.3447], ["O", 0.5345, 0.3953, 0.2885], ["O", 0.1139, 0.656, 0.0988], ["Sc", 0.561, 0.4308, 0.71], ["O", 0.7908, 0.6525, 0.8278], ["O", 0.9318, 0.3305, 0.0921], ["O", 0.7586, 0.5656, 0.1142], ["Ga", 0.4444, 0.2136, 0.8444], ["Ga", 0.9207, 0.57, 0.8047], ["O", 0.4084, 0.5468, 0.426], ["O", 0.147, 0.402, 0.196], ["Ga", 0.4655, 0.7622, 0.9052], ["O", 0.078, 0.2756, 0.8965], ["O", 0.8178, 0.0448, 0.4877], ["O", 0.6216, 0.7438, 0.9245], ["O", 0.6687, 0.9718, 0.8897], ["O", 0.9401, 0.5225, 0.9601], ["Ga", 0.6826, 0.293, 0.9504], ["Ga", 0.3038, 0.2407, 0.0991], ["O", 0.7512, 0.1175, 0.7094], ["Sc", 0.6743, 0.5757, 0.9499], ["Ga", 0.4054, 0.236, 0.5984], ["Ga", 0.131, 0.832, 0.0091], ["Ga", 0.4402, 0.6946, 0.3733], ["O", 0.8667, 0.8109, 0.4512], ["O", 0.1684, 0.467, 0.4795], ["O", 0.2107, 0.8665, 0.1434], ["Sc", 0.2322, 0.3332, 0.8304], ["Ga", 0.8318, 0.427, 0.1724], ["O", 0.8319, 0.7357, 0.2381], ["O", 0.4062, 0.8896, 0.987], ["Ga", 0.2024, 0.729, 0.2375], ["O", 0.3646, 0.6416, 0.8907], ["O", 0.9767, 0.8253, 0.0621], ["O", 0.1537, 0.9844, 0.9277], ["O", 0.3563, 0.3947, 0.0925], ["O", 0.0386, 0.2509, 0.5982], ["Ga", 0.8285, 0.9109, 0.5816], ["Sc", 0.6037, 0.0247, 0.7256], ["O", 0.8823, 0.8885, 0.8458], ["O", 0.5422, 0.5949, 0.7078], ["O", 0.9247, 0.4085, 0.7537], ["Sc", 0.2082, 0.6208, 0.792], ["O", 0.2974, 0.5961, 0.2006], ["O", 0.6995, 0.3342, 0.1039], ["Sc", 0.68, 0.165, 0.5149], ["Sc", 0.0438, 0.9185, 0.7708], ["Sc", 0.1723, 0.1228, 0.6072], ["O", 0.6626, 0.4243, 0.8598], ["O", 0.0126, 0.2692, 0.3273], ["O", 0.16, 0.7824, 0.8574], ["O", 0.3033, 0.1609, 0.4951], ["O", 0.7066, 0.8696, 0.6763]]}, "structure_after_r2scan": {"lattice_angstrom": [[11.653, -0.082, 0.162], [-0.082, 11.454, 0.071], [0.162, 0.071, 11.437]], "sites_fractional": [["O", 0.496, 0.7709, 0.5046], ["O", 0.5278, 0.2265, 0.6985], ["O", 0.7787, 0.3656, 0.3089], ["O", 0.0823, 0.0544, 0.472], ["O", 0.3056, 0.2034, 0.9476], ["Ga", 0.8137, 0.885, 0.3126], ["Ga", 0.7855, 0.4296, 0.4594], ["O", 0.5197, 0.5429, 0.035], ["O", 0.3075, 0.6494, 0.6361], ["Sc", 0.0648, 0.4446, 0.3485], ["O", 0.9614, 0.9606, 0.289], ["O", 0.6609, 0.1501, 0.314], ["Ga", 0.1944, 0.5226, 0.0919], ["O", 0.9491, 0.5377, 0.2406], ["Ga", 0.2987, 0.5096, 0.5556], ["O", 0.1512, 0.1738, 0.1159], ["Ga", 0.396, 0.4885, 0.9502], ["O", 0.5052, 0.237, 0.4547], ["O", 0.218, 0.4848, 0.9366], ["Ga", 0.1006, 0.1261, 0.9691], ["Ga", 0.051, 0.2756, 0.1757], ["Sc", 0.052, 0.4483, 0.6218], ["Ga", 0.5321, 0.0112, 0.9717], ["Ga", 0.6446, 0.0171, 0.2307], ["Ga", 0.4562, 0.708, 0.6544], ["O", 0.8239, 0.2422, 0.8907], ["O", 0.4478, 0.0456, 0.8285], ["O", 0.4124, 0.4003, 0.5847], ["Ga", 0.6997, 0.6402, 0.2529], ["O", 0.8236, 0.2763, 0.5317], ["Sc", 0.8378, 0.0519, 0.8821], ["O", 0.5585, 0.1862, 0.9567], ["O", 0.9707, 0.0856, 0.7649], ["Sc", 0.9371, 0.6573, 0.1003], ["O", 0.7785, 0.9656, 0.1623], ["Ga", 0.7421, 0.8079, 0.8291], ["Sc", 0.8849, 0.2344, 0.7031], ["O", 0.6424, 0.4088, 0.5378], ["O", 0.0824, 0.7327, 0.3528], ["O", 0.2053, 0.4511, 0.7025], ["Ga", 0.4023, 0.1429, 0.3701], ["Ga", 0.9443, 0.3527, 0.9292], ["Sc", 0.4462, 0.5144, 0.1945], ["Sc", 0.9546, 0.167, 0.4545], ["O", 0.418, 0.3817, 0.8334], ["Sc", 0.9103, 0.6519, 0.3844], ["O", 0.2873, 0.2102, 0.7172], ["O", 0.5466, 0.6609, 0.2513], ["O", 0.1984, 0.9746, 0.6914], ["O", 0.983, 0.8813, 0.6129], ["Ga", 0.54, 0.9183, 0.4558], ["O", 0.4429, 0.9895, 0.3545], ["Sc", 0.0394, 0.8907, 0.4371], ["Ga", 0.6499, 0.2929, 0.2469], ["Sc", 0.3021, 0.9389, 0.8186], ["O", 0.357, 0.1408, 0.217], ["O", 0.3402, 0.794, 0.3073], ["O", 0.9381, 0.4956, 0.4816], ["O", 0.5308, 0.9976, 0.1311], ["O", 0.0464, 0.6083, 0.7191], ["Ga", 0.9349, 0.965, 0.1291], ["Ga", 0.5115, 0.4115, 0.4468], ["O", 0.5714, 0.0285, 0.5593], ["Sc", 0.3712, 0.9384, 0.1925], ["O", 0.7479, 0.5829, 0.3939], ["O", 0.9513, 0.0792, 0.019], ["O", 0.4409, 0.831, 0.7562], ["O", 0.656, 0.8967, 0.3446], ["O", 0.536, 0.3954, 0.2857], ["O", 0.1125, 0.662, 0.0929], ["Sc", 0.5585, 0.4267, 0.709], ["O", 0.7933, 0.6505, 0.8319], ["O", 0.9308, 0.3257, 0.0932], ["O", 0.7581, 0.5678, 0.1127], ["Ga", 0.4398, 0.2109, 0.8465], ["Ga", 0.9223, 0.5689, 0.8093], ["O", 0.408, 0.5437, 0.4167], ["O", 0.1438, 0.4077, 0.1931], ["Ga", 0.4651, 0.7617, 0.9075], ["O", 0.0778, 0.2696, 0.8951], ["O", 0.8191, 0.0465, 0.4895], ["O", 0.6195, 0.7415, 0.9225], ["O", 0.6696, 0.9755, 0.8926], ["O", 0.9419, 0.5184, 0.964], ["Ga", 0.6794, 0.2895, 0.9479], ["Ga", 0.3056, 0.2393, 0.1039], ["O", 0.7405, 0.127, 0.7028], ["Sc", 0.6709, 0.572, 0.9505], ["Ga", 0.4021, 0.2344, 0.5982], ["Ga", 0.1365, 0.8297, 0.0115], ["Ga", 0.4429, 0.6964, 0.3732], ["O", 0.8655, 0.8123, 0.4509], ["O", 0.1681, 0.4737, 0.4769], ["O", 0.2136, 0.869, 0.1452], ["Sc", 0.232, 0.3331, 0.8296], ["Ga", 0.833, 0.4289, 0.1677], ["O", 0.8311, 0.7388, 0.2366], ["O", 0.4081, 0.8875, 0.9921], ["Ga", 0.2044, 0.7304, 0.2394], ["O", 0.3664, 0.6388, 0.8901], ["O", 0.9813, 0.8287, 0.061], ["O", 0.1552, 0.9851, 0.9257], ["O", 0.3598, 0.3918, 0.0951], ["O", 0.0373, 0.2557, 0.5959], ["Ga", 0.8304, 0.9112, 0.5821], ["Sc", 0.6034, 0.0217, 0.7286], ["O", 0.8816, 0.8848, 0.8514], ["O", 0.5453, 0.5922, 0.705], ["O", 0.9262, 0.4074, 0.7576], ["Sc", 0.2115, 0.6199, 0.7921], ["O", 0.2934, 0.5985, 0.1942], ["O", 0.7011, 0.3354, 0.0993], ["Sc", 0.6799, 0.1685, 0.5218], ["Sc", 0.0415, 0.9179, 0.7694], ["Sc", 0.1668, 0.1255, 0.6068], ["O", 0.6598, 0.4215, 0.8569], ["O", 0.0106, 0.2773, 0.3305], ["O", 0.1702, 0.7845, 0.8569], ["O", 0.3001, 0.1634, 0.4935], ["O", 0.7095, 0.8709, 0.6806]]}, "run_times": ["r²SCAN and HSE06 on the channel's crystal in our DFT code (4 atoms): 11 s on 16 vCPUs (Intel Xeon).", "melt, quench and vibrations of the glass with PET-MAD, 6 runs (120 atoms): 2,672 to 3,173 s each on 4 vCPUs (AMD EPYC).", "r²SCAN relaxation of the glass in our DFT code, 6 runs (120 atoms): 121 to 399 s each on 16 vCPUs (AMD EPYC, Intel Xeon).", "levels of the glass in our DFT code, once with HSE06 and twice with dielectric-dependent PBE0, 6 runs (120 atoms): 369 to 924 s each on 16 vCPUs (AMD EPYC, Intel Xeon).", "melt and quench of the insulator on the channel with PET-MAD, 10 runs (302 atoms): 1,100 to 2,052 s each on 16 vCPUs (AMD EPYC, Intel Xeon).", "r²SCAN relaxation of the stack in our DFT code, 10 runs (392 atoms): 289 to 1,591 s each on 16 vCPUs (AMD EPYC, Intel Xeon)."]}